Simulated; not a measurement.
{"formula": "Al2Si2O7", "space_group": "C2/m", "property": "Seebeck coefficient against doping and temperature", "of": {"carriers": "holes"}, "method": {"name": "Boltzmann equation at a constant relaxation time, on HSE06's bands with spin–orbit coupling, as our own script fitted them to its levels and r²SCAN's", "program": "The DFT code and BoltzTraP2 26.3.1", "known_error": "In our only tests with gaps over 1 eV in r²SCAN, on three oxides and TiCoSb, whose gaps reach 2.2 eV, it fell short of all 14 measured coefficients, typically by a third."}, "notes": ["BoltzTraP2 interpolated the bands from 376 k-points that symmetry leaves distinct, and misses further points near the edges by about 1 meV.", "Each mass is that of one parabolic band with as many holes and the same conductivity or Seebeck coefficient.", "The values without an axis are for grains of all orientations side by side. In so low a symmetry the axes are the conductivity's principal ones, which are found anew at each doping and temperature.", "While one sign of carrier conducts, the coefficient depends on how the relaxation time changes with energy, and not on its length. The second set of values has scattering in proportion to the density of states, which in doped crystals missed measurements by more, nearly always falling short, and sometimes had the wrong sign.", "Doping only moves the Fermi level in the static crystal's bands, which is crude at 10²¹ per cm³. Phonon drag and polarons are left out, and whether the crystal can be so doped or so heated isn't calculated.", "The remaining notes are on the crystal's structure and ground state.", "The gap in r²SCAN is typically 20 to 30% too narrow, by our tests."], "caution": "Some of these results are doubtful; see the notes after them.", "values": {"net_doping_per_cm3": [1e+18, 1e+19, 1e+20, 1e+21], "seebeck_coefficient_microvolt_per_K": {"300 K": [764, 566, 370, 188], "600 K": [843, 645, 447, 250], "900 K": [881, 682, 484, 286]}, "seebeck_coefficient_with_scattering_by_density_of_states_microvolt_per_K": {"300 K": [647, 449, 258, 109], "600 K": [786, 588, 391, 207], "900 K": [851, 653, 455, 262]}, "seebeck_coefficient_by_axis_microvolt_per_K": {"best conducting": {"300 K": [762, 564, 369, 187], "600 K": [832, 633, 435, 237], "900 K": [857, 659, 460, 261]}, "second": {"300 K": [743, 545, 348, 216], "600 K": [880, 682, 484, 288], "900 K": [918, 719, 521, 323]}, "third": {"300 K": [793, 595, 399, 160], "600 K": [831, 633, 435, 242], "900 K": [896, 698, 500, 306]}}, "conductivity_over_relaxation_time_1e18_per_ohm_m_s": {"300 K": [0.0076, 0.075, 0.74, 6.7], "600 K": [0.0052, 0.052, 0.52, 5.0], "900 K": [0.0042, 0.042, 0.42, 4.1]}, "conductivity_over_relaxation_time_by_axis_1e18_per_ohm_m_s": {"best conducting": {"300 K": [0.014, 0.14, 1.4, 13], "600 K": [0.0094, 0.094, 0.94, 8.9], "900 K": [0.007, 0.07, 0.7, 6.7]}, "second": {"300 K": [0.0044, 0.044, 0.43, 3.9], "600 K": [0.0037, 0.037, 0.37, 3.7], "900 K": [0.0036, 0.036, 0.36, 3.6]}, "third": {"300 K": [0.0041, 0.041, 0.41, 3.5], "600 K": [0.0026, 0.026, 0.26, 2.3], "900 K": [0.0021, 0.021, 0.21, 2.0]}}, "fermi_level_below_the_valence_band_top_eV": {"300 K": [-0.16, -0.1, -0.04, 0.03], "600 K": [-0.39, -0.27, -0.15, -0.02], "900 K": [-0.63, -0.46, -0.28, -0.09]}, "conductivity_mass_in_electron_masses": {"300 K": [3.7, 3.7, 3.8, 4.2], "600 K": [5.4, 5.4, 5.4, 5.7], "900 K": [6.7, 6.7, 6.7, 6.9]}, "seebeck_mass_in_electron_masses": {"300 K": [8.1, 8.1, 8.2, 8.7], "600 K": [7.5, 7.5, 7.5, 7.3], "900 K": [6.7, 6.7, 6.7, 6.6]}, "highest_power_factor_over_relaxation_time_1e10_W_per_m_K2_s": {"300 K": 24, "600 K": 31, "900 K": 33}, "doping_at_that_power_factor_per_cm3": {"300 K": 1e+21, "600 K": 1e+21, "900 K": 1e+21}, "seebeck_coefficient_at_that_power_factor_microvolt_per_K": {"300 K": 188, "600 K": 250, "900 K": 286}, "gap_of_these_bands_eV": 7.3}, "structure": {"cell": {"a": 6.014, "b": 7.963, "c": 4.63, "beta": 104.07}, "sites": [["Al", "4g", 0, 0.3137, 0], ["Si", "4i", 0.233, 0, 0.4004], ["O", "2c", 0, 0, 0.5], ["O", "4i", 0.413, 0, 0.7333], ["O", "8j", 0.2307, 0.1702, 0.2038]], "relaxed_in": "r²SCAN", "starting_structure": "a calculated one from the Open Quantum Materials Database"}, "ground_state": {"method": "r²SCAN", "program": "dft", "energy_above_hull_meV_per_atom": 81, "magnetic_order": "none"}, "notes_on_the_results": {"notes": ["The bands are r²SCAN's, corrected by a fit to HSE06's own levels at 65 k-points. Near the edges the fit misses a point that is left out of it by about 2 meV, on average.", "The bands have a gap of 7.30 eV, against a gap of 6.22 eV in r²SCAN with spin–orbit coupling.", "Within 0.3 eV of their top, the valence bands have maxima at Γ (one valley), at a point near k = (0.31, 0, 0.15) (2 valleys, 0.02 eV lower) and at a point near k = (0.31, 0, 0.33) (2 valleys, 0.27 eV lower). Here k is in the reciprocal axes of the conventional cell. Valleys with a barrier of under 15 meV between them count as one.", "The highest power factor is sought among the dopings of 10¹⁷ to 10²¹ per cm³ that give the coefficient the carriers' own sign, and leave the Fermi level within 0.5 eV of the gap. At 300, 600 and 900 K it is still rising at one of those limits.", "The remaining notes are on the crystal's structure and ground state.", "Another structure of this formula, one from the Materials Project in space group C2/c, lies 73 meV per atom below the crystal."]}, "run_times": {"this_property": ["r²SCAN+SOC single point with band energies, 6 runs (11 atoms, 80 k-points): from 5 s (bands at 9 k-points) to 13 s (bands at 124 k-points) on 16 vCPUs (AMD EPYC), summing to 54 s.", "Gaussian-process model of a hybrid's correction to the bands, 3 runs: 2 to 3 s each on 4 vCPUs (Intel Xeon), summing to 7 s.", "HSE06+SOC single point with band energies, 2 runs (11 atoms, 48 k-points, light settings): 29 s (bands at 28 k-points) and 38 s (bands at 20 k-points) on 16 vCPUs (AMD EPYC).", "BoltzTraP2, band interpolation and Boltzmann transport (11 atoms, 7 bands, 376 irreducible k-points): 9 s on 4 vCPUs (Intel Xeon).", "BoltzTraP2, band interpolation and search for valleys (11 atoms, 7 bands, 376 irreducible k-points): 6 s on 4 vCPUs (Intel Xeon).", "Together these used 34 vCPU-minutes."]}}